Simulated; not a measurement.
{"formula": "Zn3Mn3O8", "space_group": "C2/m", "property": "a calculation that gave no result", "of": {"calculation": "magnetocrystalline anisotropy", "settings": {"functional": "r2SCAN", "self-consistent": false}}, "method": {"name": "magnetocrystalline anisotropy, for the crystal as relaxed in r²SCAN+U (U = 1.7 eV on Mn)", "program": "dft"}, "notes": ["The remaining notes are on the crystal's structure and ground state.", "In our tests on oxides, the gap in r²SCAN with a U missed measured ones by 0.5 eV on average, and was about as often too wide as too narrow.", "r²SCAN+U can choose the wrong magnetic order, or give one to a crystal that really has none."], "structure": {"cell": {"a": 10.11, "b": 5.973, "c": 6.009, "beta": 125.43}, "sites": [["Zn", "2a", 0, 0, 0], ["Zn", "4i", 0.3747, 0, 0.6008], ["Mn", "2c", 0, 0, 0.5], ["Mn", "4e", 0.25, 0.25, 0], ["O", "4i", 0.2311, 0, 0.718], ["O", "4i", 0.2462, 0, 0.1993], ["O", "8j", 0.0135, 0.2259, 0.7434]], "relaxed_in": "r²SCAN+U (U = 1.7 eV on Mn)", "starting_structure": "a guess, made by putting other elements into another crystal's structure, and relaxing or resizing it with learned potentials"}, "ground_state": {"method": "r²SCAN+U", "program": "dft", "energy_above_hull_meV_per_atom": 15, "magnetic_order": "ferromagnetic"}, "notes_on_the_results": {"notes": ["The anisotropy is not settled, since the spins' response to spin–orbit coupling comes out unstable. An unstable response may be the method's fault, or the calculated collinear order may be no minimum.", "The remaining notes are on the crystal's structure and ground state.", "The gap depends on the magnetic order: on the k-points of the final runs in r²SCAN+U, an order with opposed spins at +1.9 meV per Mn has a gap about 0.4 eV wider than the given order's."]}, "run_times": {"this_calculation": ["r²SCAN single point with force-theorem magnetic anisotropy, stopped by an error, 3 runs (14 atoms, 5×5×5 k-mesh, spin-polarised): 25 to 97 s each on 16 vCPUs, summing to 2.6 min."]}}